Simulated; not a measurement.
{"formula": "Eu2RhCuIn4", "space_group": "Amm2", "property": "orbital make-up of the electronic states", "method": {"name": "r²SCAN, with Löwdin's projections of the states", "program": "our DFT code", "known_error": "In our tests on 61 crystals, our DFT code and VASP agreed within 0.05 eV on a centre and 1 point on a share nine times in ten, but another choice of orbitals often changes a share by 10 to 60% of itself, and typically moves a centre by 0.1 eV, or by 0.3 for an early metal's d and 0.7 for a metal's p."}, "notes": ["Our DFT code projects the states on free atoms' orbitals, made orthogonal by Löwdin's method, and our own script averages over energy, so counts and shares are approximate.", "A shell's centre is the mean energy of the middle 80% of its filled states, over all its element's atoms, and its marks are the means around their 10% and 90% points. Its count includes its share of the bonds, so a formally empty shell has one too.", "Energies are from the Fermi level, and states are counted down to −12 eV, or −17 for Eu 5d, In 5s and In 5p. A shell may have gaps between its marks, so its centre is a mean and needn't be a level. Weight in a distant band can pull a mark far out, and the centre too.", "Densities of states are of both spins, and are converged to about 5%, except beside narrow peaks and in dips. Those at the Fermi level are averaged over about 0.1 eV, so beside a steep edge they take in its tail.", "The rest of the states lies in shells that aren't named, such as most elements' outer s, or in no orbital, as between the atoms. Most metals' empty p shells aren't projected on, so their neighbours' counts and shares take in part of that weight.", "The d shell of Eu is wide enough to take in part of the neighbours' states, so its weight in the filled states and at the Fermi level can be too high.", "These states are calculated without spin–orbit coupling, which would split Eu 4f and In 5p.", "The remaining notes are on the crystal's structure and ground state.", "r²SCAN puts Eu's filled 4f levels too high, which narrows the gap of a compound of divalent Eu or closes it, and its volume can be 5% too small.", "r²SCAN can choose the wrong magnetic order in a metal."], "values": {"filled_shells": {"Eu 5d": {"electrons_per_atom": 1.7, "centre_eV": -2.83, "lower_mark_eV": -6.6, "upper_mark_eV": -0.4}, "Eu 4f": {"electrons_per_atom": 6.8, "centre_eV": -0.34, "lower_mark_eV": -0.5, "upper_mark_eV": -0.2}, "Rh 4d": {"electrons_per_atom": 8.5, "centre_eV": -2.12, "lower_mark_eV": -3.4, "upper_mark_eV": -1.0}, "Cu 3d": {"electrons_per_atom": 9.7, "centre_eV": -3.26, "lower_mark_eV": -3.7, "upper_mark_eV": -2.6}, "In 5s": {"electrons_per_atom": 1.1, "centre_eV": -5.84, "lower_mark_eV": -8.0, "upper_mark_eV": -2.1}, "In 5p": {"electrons_per_atom": 2.0, "centre_eV": -2.68, "lower_mark_eV": -6.3, "upper_mark_eV": -0.5}}, "states_at_the_fermi_level_per_eV_per_atom": 0.66, "mean_states_per_eV_per_atom_in_ranges_from_the_fermi_level": {"−1.5 to 0 eV": 1.63, "−0.3 to 0 eV": 2.16, "0 to 0.3 eV": 0.55, "0 to 1.5 eV": 0.42}, "shares_at_the_fermi_level_percent": {"Eu 4f": 33, "In 5p": 30, "Eu 5d": 18, "Rh 4d": 9, "In 5s": 4, "Cu 3d": 1, "the rest": 5}, "states_at_the_fermi_level_per_eV_per_atom_of_its_element": {"Eu 5d": 0.47, "Eu 4f": 0.86, "Rh 4d": 0.48, "Cu 3d": 0.069, "In 5s": 0.052, "In 5p": 0.4}}, "structure": {"cell": {"a": 7.706, "b": 4.461, "c": 10.679}, "sites": [["Eu", "2a", 0, 0, 0], ["Eu", "2b", 0.5, 0, 0.1247], ["Rh", "2a", 0, 0, 0.2758], ["Cu", "2b", 0.5, 0, 0.8414], ["In", "4c", 0.1987, 0, 0.7117], ["In", "4c", 0.3047, 0, 0.4129]], "relaxed_in": "r²SCAN", "starting_structure": "a calculated one from the Open Quantum Materials Database"}, "ground_state": {"method": "r²SCAN", "program": "our DFT code", "energy_above_hull_meV_per_atom": 31, "magnetic_order": "ferromagnetic"}, "notes_on_the_results": {"notes": ["Within 1.5 eV of the Fermi level the density of states, per eV and atom and averaged over about 0.1 eV, is highest (7.12) at −0.35 eV. It stays above half of that from −0.42 to −0.23 eV. Within 1.5 eV of the Fermi level it is lowest (0.33) at +1.00 eV."]}, "run_times": {"this_property": ["Our DFT code, r²SCAN single point with density of states (8 atoms, 405 k-points, 2,304-point k-mesh for the density of states, spin-polarised): 1.9 min on 16 vCPUs (AMD EPYC)."]}}